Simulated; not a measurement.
{"formula": "BaCu3Ti4O12", "space_group": "Im-3", "property": "Bader charges", "method": {"name": "r²SCAN+U (U = 3 eV on Cu and 1.4 eV on Ti), with Bader's analysis of the density", "program": "our DFT code", "known_error": "In our tests on over 100 crystals, our DFT code's and VASP's mean charges of an element differed by 0.01 e in the median, and by about 0.3 e at most, in perchlorates, where our DFT code's match a calculation with all the electrons."}, "notes": ["A Bader charge is not an oxidation state: in a salt it's usually smaller, and in an alloy it also counts how the atoms share the space.", "Our own script averages the atoms' charges, and gives any maximum of the density on a bond between two like atoms of a non-metal or metalloid to those atoms.", "The remaining notes are on the crystal's structure and ground state.", "In our tests on ten oxides and oxychlorides of divalent Cu, the gap in r²SCAN with a U missed measured ones by 0.4 eV on average, and was from 1.0 too narrow to 0.4 too wide.", "r²SCAN+U can choose the wrong magnetic order, or give one to a crystal that really has none."], "structure": {"cell": {"a": 7.495}, "sites": [["Ba", "2a", 0, 0, 0], ["Cu", "6b", 0, 0.5, 0.5], ["Ti", "8c", 0.25, 0.25, 0.25], ["O", "24g", 0, 0.1839, 0.3083]], "relaxed_in": "r²SCAN+U (U = 3 eV on Cu and 1.4 eV on Ti)", "starting_structure": "a calculated one from the Open Quantum Materials Database"}, "values": {"mean_charges_e": {"Ba": 1.51, "Cu": 1.23, "Ti": 2.39, "O": -1.23}, "mean_basin_volumes_Å3": {"Ba": 17.7, "Cu": 9.7, "Ti": 6.9, "O": 11.4}}, "ground_state": {"method": "r²SCAN+U", "program": "our DFT code", "energy_above_hull_meV_per_atom": 74, "magnetic_order": "antiferromagnetic"}, "run_times": {"this_property": ["Our DFT code, r²SCAN+U single point with Bader charges (40 atoms, 108 k-points, spin-polarised): 31 s on 16 vCPUs (AMD EPYC)."]}}